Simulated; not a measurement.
{"formula": "Cu2BeGeTe4", "space_group": "I-4", "property": "Raman spectrum", "method": {"name": "harmonic modes at Γ, from force constants by displacements in r²SCAN+rVV10, and Born charges and Raman tensors by perturbation theory in r²SCAN, with Placzek's formula for a powder's areas at 532 nm and 300 K, off resonance", "program": "The DFT code, with our own scripts for the modes, their symmetries and their areas", "known_error": "In our tests on 40 insulators, half of 110 measured Raman lines were met within 1.4%, and nine in ten within 7%."}, "notes": ["Strongest means of largest area. Widths aren't calculated, and a narrow line may stand taller.", "Only a few kinds of bond are examined in naming a mode's motion, so it may also stretch others.", "Copper's filled 3d levels lie too high in r²SCAN, which often makes the gap far too narrow, so the electrons' response may be several times too large.", "Stability away from Γ wasn't calculated.", "The remaining notes are on the crystal's structure and ground state.", "r²SCAN+rVV10 puts Cu's and Ag's filled d levels too high, so such a compound's gap is typically 0.6 to 1.1 eV too narrow, and can close.", "With spin–orbit coupling a gap in r²SCAN+rVV10 is usually too narrow, so it needn't be nearer the real one than the gap without."], "caution": "Some of these results are doubtful; see the notes after them.", "structure": {"cell": {"a": 5.898, "c": 11.605}, "sites": [["Cu", "2a", 0, 0, 0], ["Cu", "2c", 0, 0.5, 0.25], ["Be", "2b", 0, 0, 0.5], ["Ge", "2d", 0, 0.5, 0.75], ["Te", "8g", 0.2371, 0.2484, 0.3821]], "relaxed_in": "r²SCAN+rVV10", "starting_structure": "a calculated one, made by putting other elements into a structure from the Materials Project or the Crystallography Open Database and relaxing it with the learned potential PET-OMat"}, "values": {"lines_allowed_by_symmetry": 15, "strongest_line_cm-1": null, "strongest_line_percent_of_area": null, "strongest_line_efficiency_1e-9_per_cm_per_sr": null, "total_efficiency_1e-9_per_cm_per_sr": null, "lines": [{"frequency_cm-1": 61, "symmetry": "E", "area_percent_of_strongest": null, "kinetic_energy_and_motion": "Te 60%, Cu 34%"}, {"frequency_cm-1": 87, "symmetry": "B", "area_percent_of_strongest": null, "kinetic_energy_and_motion": "Te 56%, Cu 27%, Ge 17%"}, {"frequency_cm-1": 88, "symmetry": "E", "area_percent_of_strongest": null, "kinetic_energy_and_motion": "Te 73%"}, {"frequency_cm-1": 91, "symmetry": "B", "area_percent_of_strongest": null, "kinetic_energy_and_motion": "Te 55%, Cu 41%"}, {"frequency_cm-1": 138, "symmetry": "A", "area_percent_of_strongest": null, "kinetic_energy_and_motion": "Te 100%"}, {"frequency_cm-1": 139, "symmetry": "A", "area_percent_of_strongest": null, "kinetic_energy_and_motion": "Te 100%"}, {"frequency_cm-1": 153, "symmetry": "A", "area_percent_of_strongest": null, "kinetic_energy_and_motion": "Te 100%"}, {"frequency_cm-1": 160, "symmetry": "E", "area_percent_of_strongest": null, "kinetic_energy_and_motion": "Cu 76%, Te 22%; stretches Cu–Te"}, {"frequency_cm-1": 169, "symmetry": "B", "area_percent_of_strongest": null, "kinetic_energy_and_motion": "Cu 59%, Te 40%; stretches Cu–Te"}, {"frequency_cm-1": 179, "symmetry": "B", "area_percent_of_strongest": null, "kinetic_energy_and_motion": "Cu 55%, Te 45%; stretches Cu–Te"}, {"frequency_cm-1": 180, "symmetry": "E", "area_percent_of_strongest": null, "kinetic_energy_and_motion": "Cu 59%, Te 41%; stretches Cu–Te"}, {"frequency_cm-1": 216, "symmetry": "E", "area_percent_of_strongest": null, "kinetic_energy_and_motion": "Ge 70%, Te 29%"}, {"frequency_cm-1": 224, "symmetry": "B", "area_percent_of_strongest": null, "kinetic_energy_and_motion": "Ge 70%, Te 30%"}, {"frequency_cm-1": 424, "symmetry": "B", "area_percent_of_strongest": null, "kinetic_energy_and_motion": "Be 96%; stretches Be–Te"}, {"frequency_cm-1": 446, "symmetry": "E", "area_percent_of_strongest": null, "kinetic_energy_and_motion": "Be 96%; stretches Be–Te"}], "optical_modes_by_where_symmetry_allows_them": {"Raman": "3A", "Raman and infrared": "6B + 6E"}, "mean_electronic_permittivity": 14.04}, "ground_state": {"method": "r²SCAN+rVV10", "program": "dft", "energy_above_hull_meV_per_atom": 10, "magnetic_order": "none"}, "notes_on_the_results": {"notes": ["In r²SCAN+rVV10 the crystal has almost no gap, so any laser would be in resonance.", "In r²SCAN+rVV10 the least direct gap is only 0.49 eV, under our limit of 0.7 eV, below which a response of third order depends strongly on the gap, and may not be converged. So the lines' areas are unsettled, and nothing that rests on them counts as a value.", "By the unsettled areas, the line of largest area, at 138 cm⁻¹ and of symmetry A, has an efficiency of 172072 × 10⁻⁹ per cm and steradian, and 53% of the area of all the transverse lines. Together, they have 325642 × 10⁻⁹ per cm and steradian.", "In the vibration at 138 cm⁻¹, with the largest move of an atom taken as 0.1 Å, the first-order changes of length include +0.01 to +0.08 Å for Cu–Te (2.55 Å long) and −0.08 Å for Ge–Te (2.63 Å long).", "With a least direct gap of only 0.49 eV in r²SCAN+rVV10, the Raman strengths are rough, and in our test a gap of 1.2 eV gave ZnO the wrong strongest line. They grow fast as a gap narrows, so any error in the gap shows in them, and a laser of 2.33 eV that is near the real gap, or above it, gives other strengths, by resonance.", "Polar modes are given at their transverse frequencies, with only the Raman area that is scattered within about 15 cm⁻¹ of those. Their longitudinal and oblique waves scatter at other frequencies, up to 451 cm⁻¹, and are left out of the lines, the total and the shares.", "Spin–orbit coupling, which this spectrum leaves out, closes the crystal's calculated gap, and if it closes the real one these values don't hold."]}, "run_times": {"this_property": ["r²SCAN+rVV10 finite-difference Γ-point phonons with their ground state (8 atoms, 200 k-points): 2.1 min on 16 vCPUs (AMD EPYC).", "r²SCAN DFPT permittivity and Born charges with their ground state (8 atoms, 200 k-points, further k-points of its own for the field's response): 1.8 min on 16 vCPUs (AMD EPYC).", "r²SCAN DFPT Raman tensors and χ⁽²⁾ with their ground state (8 atoms, 4×4×4 k-mesh, 9×9×9 k-mesh for the density and further k-points of its own for the field's response): 32 min on 16 vCPUs (AMD EPYC).", "Together these used 9.4 vCPU-hours."]}}